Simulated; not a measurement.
{"formula": "Y3Al2Ge4", "space_group": "C2/m", "property": "orbital make-up of the electronic states", "method": {"name": "r²SCAN, with Löwdin's projections of the states", "program": "our DFT code", "known_error": "In our tests on 61 crystals, our DFT code and VASP agreed within 0.05 eV on a centre and 1 point on a share nine times in ten, but another choice of orbitals often changes a share by 10 to 60% of itself, and typically moves a centre by 0.1 eV, or by 0.3 for an early metal's d and 0.7 for a metal's p."}, "notes": ["Our DFT code projects the states on free atoms' orbitals, made orthogonal by Löwdin's method, and our own script averages over energy, so counts and shares are approximate.", "A shell's centre is the mean energy of the middle 80% of its filled states, over all its element's atoms, and its marks are the means around their 10% and 90% points. Its count includes its share of the bonds, so a formally empty shell has one too.", "Energies are from the Fermi level, and states are counted down to −17 eV. A shell may have gaps between its marks, so its centre is a mean and needn't be a level. Weight in a distant band can pull a mark far out, and the centre too.", "Densities of states are of both spins, and are converged to about 5%, except beside narrow peaks and in dips. Those at the Fermi level are averaged over about 0.1 eV, so beside a steep edge they take in its tail.", "The rest of the states lies in shells that aren't named, such as most elements' outer s, or in no orbital, as between the atoms. Most metals' empty p shells aren't projected on, so their neighbours' counts and shares take in part of that weight.", "The d shell of Y is wide enough to take in part of the neighbours' states, so its weight in the filled states and at the Fermi level can be too high."], "structure": {"cell": {"a": 15.077, "b": 4.146, "c": 6.717, "beta": 112.08}, "sites": [["Y", "2a", 0, 0, 0], ["Y", "4i", 0.1351, 0, 0.578], ["Al", "4i", 0.3283, 0, 0.0193], ["Ge", "4i", 0.2104, 0, 0.2221], ["Ge", "4i", 0.5002, 0, 0.693]], "relaxed_in": "r²SCAN", "starting_structure": "a calculated one from the Alexandria database"}, "values": {"filled_shells": {"Y 4d": {"electrons_per_atom": 2.1, "centre_eV": -2.82, "lower_mark_eV": -8.0, "upper_mark_eV": -0.6}, "Al 3p": {"electrons_per_atom": 2.0, "centre_eV": -4.8, "lower_mark_eV": -9.9, "upper_mark_eV": -1.7}, "Ge 4s": {"electrons_per_atom": 1.3, "centre_eV": -8.89, "lower_mark_eV": -10.7, "upper_mark_eV": -4.4}, "Ge 4p": {"electrons_per_atom": 3.1, "centre_eV": -2.95, "lower_mark_eV": -5.8, "upper_mark_eV": -1.2}}, "states_at_the_fermi_level_per_eV_per_atom": 0.37, "mean_states_per_eV_per_atom_in_ranges_from_the_fermi_level": {"−1.5 to 0 eV": 0.29, "−0.3 to 0 eV": 0.26, "0 to 0.3 eV": 0.38, "0 to 1.5 eV": 0.49}, "shares_at_the_fermi_level_percent": {"Y 4d": 61, "Ge 4p": 21, "Al 3p": 9, "Ge 4s": 2, "the rest": 7}, "states_at_the_fermi_level_per_eV_per_atom_of_its_element": {"Y 4d": 0.67, "Al 3p": 0.15, "Ge 4s": 0.015, "Ge 4p": 0.17}}, "ground_state": {"method": "r²SCAN", "program": "our DFT code", "energy_above_hull_meV_per_atom": 0, "magnetic_order": "none"}, "notes_on_the_results": {"notes": ["Within 1.5 eV of the Fermi level the density of states, per eV and atom and averaged over about 0.1 eV, is highest (0.62) at +1.35 eV. Within 1.5 eV of the Fermi level it is lowest (0.16) at −0.55 eV."]}, "run_times": {"this_property": ["Our DFT code, r²SCAN single point with density of states (9 atoms, 486 k-points, 3,179-point k-mesh for the density of states): 80 s on 16 vCPUs (Intel Xeon)."]}}